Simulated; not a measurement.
{"formula": "Ce5ON4", "space_group": "Immm", "property": "magnetic ground state among collinear orders", "method": {"name": "r²SCAN", "program": "dft", "known_error": "On compounds of Ce, Yb and the actinides in our tests, it told rightly whether a magnet has a net moment or is an antiferromagnet in 29 of 41, and gave moments to 30 of 43 that have no magnetic order. Its competing phases and elements may have used any of our builds. Put on one zero, their energies agreed within 0.13 meV per atom in nine of ten, but about one magnetic run in fifty ended in another state."}, "notes": ["The moments are spins alone, and a site's is that within a sphere whose radius is about 0.4 of its atom's shortest bond.", "A label such as Ce1 counts that element's sites, in the structure's order.", "r²SCAN leaves the 4f electron of trivalent Ce at the Fermi level, which can make an insulator a metal. A partly filled 4f shell has several states in r²SCAN, and a calculation can end in one that is up to 0.1 eV per atom above the lowest.", "r²SCAN can give a metal moments that are too large, or that the real one lacks, and can choose the wrong order.", "The moment on Ce is the spin alone, without the orbital moment, which opposes the spin and is usually larger."], "caution": "Some of these results are doubtful; see the notes after them.", "structure": {"cell": {"a": 3.586, "b": 5.085, "c": 17.937}, "sites": [["Ce", "2a", 0, 0, 0], ["Ce", "4i", 0, 0, 0.2], ["Ce", "4i", 0, 0, 0.3981], ["O", "2d", 0.5, 0, 0.5], ["N", "4j", 0.5, 0, 0.0992], ["N", "4j", 0.5, 0, 0.3021]], "relaxed_in": "r²SCAN", "starting_structure": "a calculated one from the Alexandria database"}, "values": {"magnetic_order": "antiferromagnetic", "kind_of_order_is_decided_in_this_method": false, "net_moment_μB_per_formula_unit": 0.0, "site_moments_μB": {"Ce1": [0.67, -0.67], "Ce2": [0.56, -0.56], "Ce3": [0.65, -0.65]}, "list_of_orders": [{"order": "spins opposed in none of the Ce2–Ce3 pairs at 3.55 Å, half at 3.57 Å, none of the Ce1–Ce2 pairs at 3.59 Å, none of the Ce2–Ce3 pairs at 5.05 Å, all of the Ce1–Ce1 pairs at 5.07 Å and all of the Ce2–Ce2 pairs at 5.07 Å", "energy_meV_per_magnetic_atom": -0.7}, {"order": "spins opposed in all of the Ce2–Ce3 pairs at 3.55 Å, half at 3.57 Å, all of the Ce1–Ce2 pairs at 3.59 Å, none of the Ce2–Ce3 pairs at 5.05 Å, none of the Ce1–Ce1 pairs at 5.07 Å and none of the Ce2–Ce2 pairs at 5.07 Å", "energy_meV_per_magnetic_atom": -0.5}, {"order": "the ground state's order (spins opposed in none of the Ce2–Ce3 pairs at 3.55 Å, all at 3.57 Å, none of the Ce1–Ce2 pairs at 3.59 Å, none of the Ce2–Ce3 pairs at 5.05 Å, none of the Ce1–Ce1 pairs at 5.07 Å and none of the Ce2–Ce2 pairs at 5.07 Å)", "energy_meV_per_magnetic_atom": -0.5}, {"order": "parallel spins", "energy_meV_per_magnetic_atom": 0}, {"order": "spins opposed in all of the Ce2–Ce3 pairs at 3.55 Å, half at 3.57 Å, all of the Ce1–Ce2 pairs at 3.59 Å, all of the Ce2–Ce3 pairs at 5.05 Å, all of the Ce1–Ce1 pairs at 5.07 Å and all of the Ce2–Ce2 pairs at 5.07 Å", "energy_meV_per_magnetic_atom": 16.0}]}, "ground_state": {"method": "r²SCAN", "program": "dft", "energy_above_hull_meV_per_atom": 4}, "notes_on_the_results": {"notes": ["By their coarse meshes of k-points, the list's energies can be several meV off.", "The magnetic order is undecided, since the lowest states are too close to rank with confidence. One of them has a net moment of 3.8 μB per formula unit, and the values are for another. Spins are parallel out to 3.55 Å, and opposed in all of the Ce2–Ce3 pairs at 3.57 Å and in none of the Ce1–Ce1 pairs at 3.59 Å. The spins form alternating (010) layers, 2.5 Å apart. The pairs that O or N bridges at over 140° are Ce–N–Ce at 5.05 Å (178°) and 5.08 Å (178 to 180°), all parallel; and Ce–O–Ce at 5.09 Å (180°) and 5.12 Å (180°), all parallel.", "This is the lowest state found from 28 collinear starts. The list's distances and energies, per Ce, are from rougher runs with fewer k-points, on the structure relaxed from parallel spins. With the two compared states relaxed and with the full k-points, this state lies 1.1 meV per Ce below parallel spins. The order that is lowest in the list ends 1.0 meV per Ce above this one. The list leaves out further states, from +1.0 up."]}}